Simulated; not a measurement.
{"formula": "Sc3Zr3IrTe2", "space_group": "P-62m", "property": "Mössbauer parameters", "of": {"nucleus": "193Ir"}, "method": {"name": "r²SCAN", "program": "dft", "known_error": "These runs use the DFT code's usual PAW data, as the ground state did."}, "notes": ["The hyperfine field rests on the calculated magnetic order, leaves out its orbital and dipolar parts, which can be as large, and isn't given as a value. It has hardly been tested at this nucleus, and may be several times off.", "Spin–orbit coupling is left out, which can move the gradients at and beside Ir and Te. In our tests it moved some heavy elements' by next to nothing, and Bi's in Bi₂Se₃ by over half.", "The gradients are those of the magnetic state, whose order, uneven filling of the orbitals or slight distortion can give a site a gradient or an asymmetry that the structure's symmetry forbids."], "caution": "The crystal's structure or ground state is in some doubt; see the notes after the results.", "structure": {"cell": {"a": 7.776, "c": 3.693}, "sites": [["Sc", "3f", 0.2432, 0, 0], ["Zr", "3g", 0.5988, 0, 0.5], ["Ir", "1b", 0, 0, 0.5], ["Te", "2c", "1/3", "2/3", 0]], "relaxed_in": "r²SCAN", "starting_structure": "a calculated one from the Open Quantum Materials Database"}, "values": {"sites": {"Ir": {"isomer_shift_mm_per_s": 2.51, "quadrupole_splitting_mm_per_s": 4.43, "Vzz_1e21_V_per_m2": 28.8, "asymmetry": 0, "Vzz_axis": "along c", "contact_hyperfine_field_T": null}}}, "ground_state": {"method": "r²SCAN", "program": "dft", "energy_above_hull_meV_per_atom": 80, "magnetic_order": "ferromagnetic", "kind_of_order_is_decided_in_this_method": false}, "notes_on_the_results": {"notes": ["The parameters are for atoms at rest. Velocities are for the γ ray of 73 keV. The splitting has the sign of eQVzz, for the ground level's tabulated quadrupole moment Q of +751 mb (Stone, IAEA, INDC(NDS)-0833, 2021).", "At Ir the calculation gives a contact hyperfine field of −6.6 T, counted as positive along the crystal's net spin moment.", "By Löwdin's projections in the DFT code, Ir's d orbitals hold 8.10 electrons, and dxy + dx²−y² − (dxz + dyz)/2 − dz² is −0.03, with z along the axis of Vzz. These counts move charge from anions to cations, so they compare only between sites with like neighbours, and to about 0.03 electron. A positive imbalance makes Vzz more positive, but uneven p orbitals, which aren't counted, often outweigh it.", "The isomer shift is against Ir metal, from the density at the nucleus by a straight line that is fitted to the measured shifts of 7 sites. So few sites make the known error itself unsure, and five of them are complex ions, which we calculated in salts of our own choice.", "The remaining notes are on the crystal's structure and ground state.", "The magnetic order is undecided, since the lowest states are too close to rank with confidence. DFT often gives a metal weak moments that the real one lacks, so this one's may not be real.", "We don't give the band gap with spin–orbit coupling, which is in doubt."]}, "run_times": {"this_property": ["r²SCAN single point with electric field gradients (9 atoms, 2,662 k-points, spin-polarised): 3.4 min on 16 vCPUs (Intel Xeon).", "r²SCAN single point with electric field gradients on a coarser k-mesh as a check (9 atoms, 1,088 k-points, spin-polarised): 1.8 min on 4 vCPUs (Intel Xeon).", "r²SCAN single point (9 atoms, 686 k-points, spin-polarised): 37 s on 16 vCPUs (AMD EPYC).", "Together these used 71 vCPU-minutes."]}}